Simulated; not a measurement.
{"formula": "CaGeN2", "space_group": "Pna2_1", "property": "elastic stiffness", "method": {"name": "r²SCAN, from the stresses under strains of about 1% with the atoms relaxed, at 0 K", "program": "dft", "known_error": "In our tests of r²SCAN on semiconductors and insulators without moments, the bulk modulus was typically 6% from the measured one (167 crystals), and the shear modulus 4%, mostly too high (57)."}, "notes": ["The constants are the independent ones, in Voigt's notation, with x along a and y in the plane of a and b.", "The first three moduli are a polycrystal's, as Hill's means of Reuss's and Voigt's bounds, and they give the sound speeds and the Debye temperature. The hydrostatic bulk modulus is a single crystal's, in the limit of zero pressure. The minimum conductivity is Cahill's estimate of what vibrations alone would carry in the same solid fully disordered, at high temperature, and isn't the crystal's.", "An elastically stable crystal can still have unstable vibrations.", "The remaining notes are on the crystal's structure and ground state.", "The gap in r²SCAN is typically 20 to 30% too narrow, by our tests."], "caution": "Some of these results are doubtful; see the notes after them.", "structure": {"cell": {"a": 5.362, "b": 7.707, "c": 5.248}, "sites": [["Ca", "4a", 0.0535, 0.1231, 0], ["Ge", "4a", 0.058, 0.6257, 0.0308], ["N", "4a", 0.0179, 0.5861, 0.3811], ["N", "4a", 0.1036, 0.1653, 0.4595]], "relaxed_in": "r²SCAN", "starting_structure": "a guess, made by putting other elements into a known structure and scaling its cell"}, "values": {"bulk_modulus_GPa": 107, "shear_modulus_GPa": 54.0, "young_modulus_GPa": 139, "poisson_ratio": 0.28, "elastically_stable": true, "elastic_constants_GPa": {"C11": 135, "C12": 148, "C13": 33.3, "C22": 273, "C23": 119, "C33": 203, "C44": 95.3, "C55": 38.2, "C66": 98.3}, "density_g_per_cm3": 4.31, "hydrostatic_bulk_modulus_GPa": 78.7, "bulk_modulus_bounds_GPa": [78.7, 135], "shear_modulus_bounds_GPa": [40.9, 67.0], "universal_anisotropy_index": 3.9, "bulk_over_shear_modulus": 1.98, "young_moduli_along_x_y_z_GPa": [47.5, 74.8, 133], "linear_compressibilities_along_x_y_z_per_TPa": [12.1, -5.63, 6.25], "longitudinal_sound_speed_km_per_s": 6.44, "transverse_sound_speed_km_per_s": 3.54, "mean_sound_speed_km_per_s": 3.94, "debye_temperature_K": 493, "minimum_lattice_thermal_conductivity_W_per_m_K": 1.3}, "ground_state": {"method": "r²SCAN", "program": "dft", "energy_above_hull_meV_per_atom": 16, "magnetic_order": "none"}, "notes_on_the_results": {"notes": ["The crystal is so anisotropic that its polycrystal's moduli are only a rough guide.", "The remaining notes are on the crystal's structure and ground state.", "The crystal lies 16 meV per atom above another structure of this formula, one from our own calculations in space group Pca2_1.", "Another structure of this formula, one from the Materials Project in space group I-42d, lies 9 meV per atom below the crystal."]}, "run_times": {"this_property": ["r²SCAN relaxation in a fixed cell for the elastic constants, 7 runs (16 atoms, 90 k-points): from 8 s (1 step) to 18 s (5 steps) on 16 vCPUs (AMD EPYC), summing to 1.9 min."]}}